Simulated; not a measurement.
{"formula": "BaBiF7", "space_group": "P2_1/c", "property": "relaxed structure and formation energy", "method": {"name": "r²SCAN", "program": "dft", "known_error": "On oxides and halides in our tests, it missed measured formation enthalpies by 0.07 eV per atom and volumes by 1% on average. Its competing phases and elements may have used any of our builds. Put on one zero, their energies agreed within 0.13 meV per atom in nine of ten, but about one magnetic run in fifty ended in another state."}, "notes": ["A learned potential took the relaxation's first steps, and DFT finished it. No distortion of lower symmetry was looked for, except any that an order of spins or orbitals brings, so the crystal may be unstable against one.", "The values with spin–orbit coupling rest on a further run, with no atom moved. All the others leave it out. In our tests on four compounds of Pb, formation energies lay 0.12 eV per atom below measured enthalpies on average without the coupling, and 0.03 below with it.", "The hull is built from a list of measured and predicted phases of these elements, in the same method. Most of those were relaxed by a learned potential and then loosely by DFT, which in a few left the potential's cell as it was.", "Without spin–orbit coupling, which lowers free atoms of Tl, Pb, Bi and Po, the cohesive energy is too high.", "A label such as F1 counts that element's sites, in the structure's order.", "The formation energy is relative to bcc Ba, rhombohedral Bi and F₂ molecules.", "The gap of a halide in r²SCAN is typically 25 to 35% too narrow, by our tests."], "caution": "Some of these results are doubtful; see the notes after them.", "structure": {"cell": {"a": 5.552, "b": 9.706, "c": 10.275, "beta": 90.13}, "sites": [["Ba", "4e", 0.2456, 0.2019, 0.0021], ["Bi", "4e", 0.2668, 0.6086, 0.2218], ["F", "4e", -0.0473, 0.7221, 0.2414], ["F", "4e", -0.0569, 0.4795, 0.6296], ["F", "4e", 0.1292, 0.0466, 0.6168], ["F", "4e", 0.2369, 0.7321, 0.0556], ["F", "4e", 0.4232, 0.0744, 0.3786], ["F", "4e", 0.4913, 0.5101, 0.3578], ["F", "4e", 0.5659, 0.2276, 0.6966]], "relaxed_in": "r²SCAN", "before_relaxation": {"source": "a calculated one from the Alexandria database", "space_group": "P2_1/c", "cell": {"a": 5.829, "b": 10.179, "c": 10.547, "beta": 92.18}, "sites": [["Ba", "4e", 0.1822, 0.1715, 0.0111], ["Bi", "4e", 0.3295, 0.6067, 0.1857], ["F", "4e", 0.0358, 0.6965, 0.2433], ["F", "4e", 0.0887, 0.5359, 0.6194], ["F", "4e", 0.161, 0.0595, 0.6279], ["F", "4e", 0.2597, 0.7041, 0.0167], ["F", "4e", 0.3716, 0.0448, 0.3875], ["F", "4e", 0.4036, 0.5365, 0.367], ["F", "4e", 0.4707, 0.2359, 0.7547]]}}, "values": {"formation_energy_eV_per_atom": -2.807, "energy_above_hull_meV_per_atom": 19, "cohesive_energy_eV_per_atom": 3.97, "band_gap_eV": 2.93, "gap_is_direct": true, "least_direct_gap_eV": 2.93, "density_g_per_cm3": 5.75, "volume_Å3_per_atom": 15.38, "magnetic_order": "none", "formation_energy_with_spin_orbit_eV_per_atom": -2.747, "band_gap_with_spin_orbit_eV": 2.97, "least_direct_gap_with_spin_orbit_eV": 2.97, "dimensions_of_bonding": 3, "is_polar": false, "nearest_neighbours_Å": {"Bi–F": 2.0, "Ba–F": 2.7}, "neighbours": {"Ba": "11 F at 2.70 to 3.00 Å [1 more F at 3.62 Å]", "Bi": "7 F at 2.00 to 2.10 Å", "F1, F2, F4 and F6": "1 Bi at 2.07 to 2.10 Å and 2 Ba at 2.75 to 3.00 Å", "F3, F5 and F7": "1 Bi at 2.00 to 2.04 Å and 1 Ba at 2.70 to 2.79 Å"}, "lowest_mixture_of_other_formulas": [{"formula": "BaBi2F12", "space_group": "P-1", "share_of_atoms": 0.833, "formation_energy_eV_per_atom": -2.491, "structure_is_by_analogy": true}, {"formula": "BaF2", "space_group": "Fm-3m", "share_of_atoms": 0.167, "formation_energy_eV_per_atom": -4.183, "structure_is_from": "the Materials Project"}], "energy_above_that_mixture_meV_per_atom": -34}, "notes_on_the_results": {"notes": ["The crystal's relaxation moved far from the starting structure.", "Through its 11 F, Ba shares edges with 2 Ba and 5 Bi, and corners with 4 Ba and 1 Bi. Through its 7 F, Bi shares edges with 5 Ba, and a corner with 1 Ba.", "The crystal lies 19 meV per atom above another structure of this formula, one built by analogy with a form of BaTaF₇, in space group Pa-3. That structure has a formation energy of −2.825 eV per atom and 14.1 Å³ per atom, and is listed with 72 atoms in its primitive cell. On its own mesh of k-points, that structure's gap is 2.9 eV in r²SCAN.", "No moments survive from a start with parallel spins.", "The band gap is direct, at Γ. The valence bands are as high at the zone-boundary point k = (0, 0.5, 0), to within 0.01 eV. Here k is in the reciprocal axes of the conventional cell."]}, "run_times": {"relaxation_and_ground_state": ["The learned potential PET-MAD, first guess at the structure, which DFT may not use (36 atoms): 18 s on 4 vCPUs (AMD EPYC).", "r²SCAN single point, 2 runs (36 atoms): 27 s (16 k-points, spin-polarised) and 36 s (72 k-points) on 16 vCPUs (Intel Xeon).", "r²SCAN single point (36 atoms, 12 k-points): 18 s on 4 vCPUs (Intel Xeon).", "r²SCAN relaxation (36 atoms, 16 k-points, 13 steps): 38 s on 16 vCPUs (Intel Xeon).", "r²SCAN single point with band energies, 2 runs (36 atoms, 16 k-points): 28 s (bands at 19 k-points) and 49 s (bands at 69 k-points) on 16 vCPUs (Intel Xeon).", "r²SCAN+SOC single point with band energies (36 atoms, 12 k-points, bands at 13 k-points): 44 s on 16 vCPUs (Intel Xeon).", "Together these used 62 vCPU-minutes."]}}